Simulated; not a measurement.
{"formula": "AgCoF5", "space_group": "C2/m", "property": "magnetic ground state among collinear orders", "method": {"name": "r²SCAN+U (U = 2.3 eV on Co)", "program": "dft", "known_error": "On oxides and halides with a U in our tests, it told rightly whether a magnet has a net moment or is an antiferromagnet in 158 of 184, missed measured ordered moments by 0.3 μB on average, and gave an order to 10 of 11 that really have none. Its competing phases and elements may have used any of our builds. Put on one zero, their energies agreed within 0.13 meV per atom in nine of ten, but about one magnetic run in fifty ended in another state."}, "notes": ["The moments are spins alone, and a site's is that within a sphere whose radius is about 0.4 of its atom's shortest bond.", "A label such as F2 counts that element's sites, in the structure's order."], "caution": "Some of these results are doubtful; see the notes after them.", "values": {"magnetic_order": "antiferromagnetic", "kind_of_order_is_decided_in_this_method": true, "net_moment_μB_per_formula_unit": 0.0, "site_moments_μB": {"Ag": [0.54, -0.54], "Co": [3.05, -3.05], "F2": [0.07, -0.07]}, "list_of_orders_from_another_structure_or_filling": [{"order": "the ground state's order (spins opposed in all of the Co–Co pairs at 3.84 Å, half at 5.42 Å and all at 6.48 Å)", "energy_meV_per_magnetic_atom": -33}, {"order": "spins opposed in all of the Co–Co pairs at 3.84 Å, half at 5.42 Å and none at 6.48 Å", "energy_meV_per_magnetic_atom": -32}, {"order": "parallel spins on Co with Ag opposed", "energy_meV_per_magnetic_atom": 0}, {"order": "spins opposed in none of the Co–Co pairs at 3.84 Å, all at 5.42 Å and none at 6.48 Å", "energy_meV_per_magnetic_atom": 6.8}]}, "structure": {"cell": {"a": 7.273, "b": 7.869, "c": 3.855, "beta": 116.03}, "sites": [["Ag", "2a", 0, 0, 0], ["Co", "2b", 0, 0.5, 0], ["F", "2d", 0, 0.5, 0.5], ["F", "4g", 0, 0.2658, 0], ["F", "4i", 0.2029, 0, 0.75]], "relaxed_in": "r²SCAN+U (U = 2.3 eV on Co)", "starting_structure": "a calculated one from the Alexandria database"}, "ground_state": {"method": "r²SCAN+U", "program": "dft", "energy_above_hull_meV_per_atom": 8}, "notes_on_the_results": {"notes": ["By their coarse meshes of k-points, the list's energies can be several meV off.", "The runs in the list of orders had another structure, spin state or filling of the orbitals than the ground state, so their energies don't measure the coupling of its spins.", "The crystal's relaxation began in space group Immm with 7 atoms in the primitive cell, and didn't keep that symmetry.", "Spins are opposed in all of the Ag–Co pairs at 3.64 Å and in all of the Ag–Ag pairs at 3.86 Å. The pairs that F bridges at over 140° are Co–F–Co at 3.86 Å (180°), all opposed; and Ag–F–Co at 3.93 Å (180°), all opposed.", "This is the lowest state found from 11 collinear starts. The list's distances and energies, per Ag or Co atom, are from rougher runs with fewer k-points, on the structure to which parallel spins first relaxed. With the two compared states relaxed and with the full k-points, this state lies 30 meV per Ag or Co atom below the state whose large Co spins are parallel. The list leaves out further states, from +30 up. In the list, the states at 0 and +6.8 are metals.", "Parallel spins gain 74 meV per Ag or Co atom by a distortion that changes the crystal's symmetry, to which an opposed order led, and the comparison allows for that.", "The electrons with a U may settle in several states, and this is the lowest that a search found in this cell. A run that starts from free atoms' orbitals, with high parallel spins, ends instead in a metal. That lies 72 meV per atom above the lowest state that a search of the orbitals finds, with both on a starting guess that a learned potential had relaxed and DFT hadn't.", "The crystal has moments on Ag, which has no U, and in our tests on such compounds the gap in r²SCAN+U was typically a third of HSE06's."]}}